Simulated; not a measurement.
{"formula": "Pd2Ag5Au2", "space_group": "P-1", "property": "relaxed structure and formation energy", "method": {"name": "r²SCAN", "program": "dft", "known_error": "On alloys and other crystals with few anions or none in our tests, it missed measured formation enthalpies by 0.05 eV per atom and volumes by 1.5% on average. Its competing phases and elements may have used any of our builds. Put on one zero, their energies agreed within 0.13 meV per atom in nine of ten, but about one magnetic run in fifty ended in another state."}, "notes": ["A learned potential took the relaxation's first steps, and DFT finished it. No distortion of lower symmetry was looked for, except any that an order of spins or orbitals brings, so the crystal may be unstable against one.", "The values with spin–orbit coupling rest on a further run, with no atom moved. All the others leave it out.", "The hull is built from a list of measured and predicted phases of these elements, in the same method. Most of those were relaxed by a learned potential and then loosely by DFT, which in a few left the potential's cell as it was.", "In our tests the cohesive energies of 22 transition metals missed by 0.4 eV per atom on average, and a compound carries its elements' errors in proportion.", "The states at the Fermi level are averaged over about 0.1 eV.", "A label such as Ag1 counts that element's sites, in the structure's order.", "The formation energy is relative to fcc Pd (ferromagnetic in r²SCAN, unlike the real metal; the moments lower that metal by about 10 meV per Pd atom), fcc Ag and fcc Au.", "Our list of phases has no other structure of this formula, so none was compared."], "values": {"formation_energy_eV_per_atom": -0.098, "energy_above_hull_meV_per_atom": 8, "cohesive_energy_eV_per_atom": 3.36, "band_gap_eV": 0.0, "states_at_fermi_level_per_eV_per_atom": 0.27, "unenhanced_sommerfeld_coefficient_mJ_per_K2_per_mol_of_atoms": 0.65, "density_g_per_cm3": 12.65, "volume_Å3_per_atom": 16.71, "magnetic_order": "none", "formation_energy_with_spin_orbit_eV_per_atom": -0.098, "band_gap_with_spin_orbit_eV": 0.0, "states_at_fermi_level_with_spin_orbit_per_eV_per_atom": 0.28, "dimensions_of_bonding": 3, "is_polar": false, "nearest_neighbours_Å": {"Ag–Ag": 2.85, "Pd–Au": 2.85}, "neighbours": {"Pd": "4 Au (1 at 2.85, 1 at 2.86 and 2 at 2.88 Å), 7 Ag (4 at 2.86, 1 at 2.87 and 2 at 2.88 Å) and 1 Pd at 2.88 Å [cuboctahedron]", "Ag1": "8 Ag at 2.86 to 2.89 Å, 2 Pd at 2.86 Å and 2 Au at 2.87 Å [cuboctahedron]", "Ag2": "4 Ag (1 at 2.85, 1 at 2.87 and 2 at 2.88 Å), 4 Au (1 at 2.85 and 3 at 2.88 Å) and 4 Pd (1 at 2.86, 1 at 2.87 and 2 at 2.88 Å) [cuboctahedron]", "Ag3": "8 Ag at 2.85 to 2.89 Å, 2 Pd at 2.86 Å and 2 Au at 2.87 Å [cuboctahedron]", "Au": "4 Pd (1 at 2.85, 1 at 2.86 and 2 at 2.88 Å), 7 Ag (1 at 2.85, 3 at 2.87 and 3 at 2.88 Å) and 1 Au at 2.88 Å [cuboctahedron]"}, "lowest_mixture_of_other_formulas": [{"formula": "PdAg2Au", "space_group": "P4/mmm", "share_of_atoms": 0.667, "formation_energy_eV_per_atom": -0.116, "structure_is_from": "Alexandria"}, {"formula": "PdAg4Au", "space_group": "C2/m", "share_of_atoms": 0.333, "formation_energy_eV_per_atom": -0.086, "structure_is_from": "Alexandria"}], "energy_above_that_mixture_meV_per_atom": 8}, "structure": {"cell": {"a": 4.973, "b": 4.976, "c": 7.584, "alpha": 109.22, "beta": 89.81, "gamma": 120}, "sites": [["Pd", "2i", 0.2232, 0.7767, 0.6673], ["Ag", "1a", 0, 0, 0], ["Ag", "2i", 0.1096, 0.8872, 0.3342], ["Ag", "2i", 0.3359, 0.6696, 1], ["Au", "2i", 0.4402, 0.5556, 0.3335]], "relaxed_in": "r²SCAN", "before_relaxation": {"source": "a calculated one from the Alexandria database", "space_group": "P-1", "cell": {"a": 5.023, "b": 5.027, "c": 7.656, "alpha": 108.91, "beta": 90.06, "gamma": 119.94}, "sites": [["Pd", "2i", 0.2233, 0.7755, 0.6669], ["Ag", "1a", 0, 0, 0], ["Ag", "2i", 0.109, 0.8879, 0.3343], ["Ag", "2i", 0.336, 0.6696, 0.9998], ["Au", "2i", 0.4395, 0.5566, 0.3338]]}}, "notes_on_the_results": {"notes": ["The relaxed crystal is itself among the listed phases, one from Alexandria.", "No lower state came from starting with parallel or opposed spins."]}, "run_times": {"relaxation_and_ground_state": ["The learned potential PET-MAD, first guess at the structure, which DFT may not use (9 atoms): 16 s on 4 vCPUs (AMD EPYC).", "r²SCAN single point (9 atoms, 75 k-points, spin-polarised): 20 s on 4 vCPUs (AMD EPYC).", "r²SCAN single point, 11 runs: from 8 s (9 atoms, 256 k-points, light settings) to 35 s (18 atoms, 128 k-points, spin-polarised, light settings) on 16 vCPUs, summing to 3.8 min.", "r²SCAN relaxation (9 atoms, 256 k-points, 5 steps): 16 s on 16 vCPUs (AMD EPYC).", "r²SCAN single point with band energies (9 atoms, 320 k-points, bands at 777 k-points): 25 s on 16 vCPUs (AMD EPYC).", "r²SCAN single point with density of states (9 atoms, 140 k-points, 1,120-point k-mesh for the density of states): 13 s on 16 vCPUs (AMD EPYC).", "r²SCAN+SOC single point with density of states (9 atoms, 140 k-points, 1,120-point k-mesh for the density of states): 75 s on 16 vCPUs (AMD EPYC).", "Together these used 98 vCPU-minutes."]}}